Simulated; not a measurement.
{"formula": "BaBiAs", "space_group": "C2/m", "property": "electric field gradients and quadrupole couplings", "method": {"name": "r²SCAN+rVV10", "program": "dft", "known_error": "In our tests on 74 crystals, 83 quadrupole couplings of various elements lay typically 10% from the measured ones, and within 25% four times in five, though small ones can be far off."}, "notes": ["The gradients are for atoms at rest. Vzz is the tensor's principal value of largest size. A coupling is the size of eQVzz/h, for the isotope's tabulated quadrupole moment Q (Stone, IAEA, INDC(NDS)-0833, 2021, and for Bi arXiv:2503.19488). The gradients are calculated with harder PAW data than usual, which can change the gradients at elements other than Bi by about a tenth.", "Spin–orbit coupling is left out, which can move the gradients at and beside Bi. In our tests it moved some heavy elements' by next to nothing, and Bi's in Bi₂Se₃ by over half."], "caution": "Some of these results are doubtful; see the notes after them.", "structure": {"cell": {"a": 11.257, "b": 4.658, "c": 8.16, "beta": 98.08}, "sites": [["Ba", "4i", 0.106, 0, 0.3214], ["Bi", "4i", 0.3454, 0, 0.038], ["As", "4i", 0.4048, 0, 0.3791]], "relaxed_in": "r²SCAN+rVV10", "starting_structure": "a calculated one from the Alexandria database"}, "values": {"sites": {"Ba": {"Vzz_1e21_V_per_m2": -5.43, "asymmetry": 0.52, "isotope": "137Ba", "quadrupole_coupling_size_MHz": 31.0, "highest_NQR_line_MHz": 16.2}, "Bi": {"Vzz_1e21_V_per_m2": -47.8, "asymmetry": 0.71, "Vzz_axis": "at 36° to its shortest bond (to As)", "isotope": "209Bi", "quadrupole_coupling_size_MHz": 488, "highest_NQR_line_MHz": 77.8}, "As": {"Vzz_1e21_V_per_m2": 32.4, "asymmetry": 0.14, "isotope": "75As", "quadrupole_coupling_size_MHz": 244, "highest_NQR_line_MHz": 122}}}, "ground_state": {"method": "r²SCAN+rVV10", "program": "dft", "energy_above_hull_meV_per_atom": 87, "magnetic_order": "none"}, "notes_on_the_results": {"notes": ["By Löwdin's projections, Bi's p orbital along the axis of Vzz holds 1.17 electrons, and the two across it 1.00 each on average. These counts move charge from anions to cations, so they compare only between sites with like neighbours, and to about 0.03 electron. In our tests an imbalance of under 0.2 electron followed the gradient poorly.", "At Ba and As, a coarser mesh of k-points may change the gradient by up to a quarter, or by 0.04 × 10²¹ V/m² where it is small.", "The remaining notes are on the crystal's structure and ground state.", "Another structure of this formula, one built by analogy with a form of BaSbAs, in space group P2_1/m, lies 85 meV per atom below the crystal."]}, "run_times": {"this_property": ["r²SCAN+rVV10 single point with electric field gradients, 2 runs (6 atoms, 800 eV cutoff): 74 s (960 k-points) and 1.7 min (1,920 k-points) on 16 vCPUs (Intel Xeon).", "r²SCAN+rVV10 single point (6 atoms, 450 k-points): 23 s on 16 vCPUs (Intel Xeon).", "Together these used 53 vCPU-minutes."]}}